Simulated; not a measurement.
{"formula": "CrIrF6", "space_group": "R-3", "property": "lattice thermal conductivity", "of": {"temperature_K": 600}, "method": {"name": "the phonons' Boltzmann equation with three-phonon, four-phonon and isotope scattering but none by spins, and wave-like tunnelling between branches, on forces from r²SCAN+U", "program": "The DFT code, phono3py 4.13 and FourPhonon 1.3, with our own scripts for the force constants", "known_error": "In our test of r²SCAN near 300 K on 44 crystals that are bonded in three dimensions, it lay typically 13% above single crystals' measured values and 50% above polycrystals', and one in ten was off by a factor of 2. None of those was a metal or a magnet, or held hydrogen."}, "notes": ["The crystal is taken as perfectly ordered, and any mixing of its elements on one kind of site, as in a solid solution, would usually lower the conductivity, and greatly if their masses differ widely.", "The conductivity is a mean over directions, for the perfect lattice as it is at 0 K, whether or not that survives to this temperature.", "The force constants were fitted to the forces in 170 randomly displaced supercells, with Born charges found by perturbation theory with PBEsol+U, on the crystal as relaxed in that, with a U of 2.8 eV on Cr.", "The forces are those of the ferromagnetic state that was calculated, at 0 K. Heat that the spins carry is left out, and so is their scattering of phonons. That scattering would lower the lattice's part, above all where the spins are disordered. In our test at 300 K, MnF₂, MnO and MnTe, and NiO and Fe₂O₃ with a U, came out at 0.7 to 1.4 times their measured conductivities, but Cr₂O₃ at 3.4 times.", "The strongest bonds set the cubic forces' share, which says little of a loosely held atom.", "The carriers' medians are weighted by the heat that each mode carries, and that of the free path needn't be the product of the other two. These medians follow whichever modes still carry the heat, so more scattering can raise them.", "Branches are counted from the lowest at each wavevector.", "The phonons' mesh has 1,089 wavevectors, and a listed mode's share of the heat is that of all its equivalent wavevectors together. The modes nearest Γ also stand for the longer waves that the mesh misses, so their shares, and those of the lowest frequencies, depend on the mesh.", "Tunnelling between branches is in the conductivity, and is left out of the shares of the heat and of the medians.", "The heat capacity and the diffusivity too are the vibrations' alone.", "Wavevectors q are in the reciprocal axes of the conventional cell.", "The values leave out spin–orbit coupling.", "The remaining notes are on the crystal's structure and ground state.", "In our tests on five chlorides and bromides, the gap in r²SCAN with a U was up to 1.5 eV too narrow. We have tested no fluoride, whose gap may be several eV too narrow.", "With spin–orbit coupling a gap in r²SCAN+U is usually too narrow, so it needn't be nearer the real one than the gap without.", "r²SCAN+U can choose the wrong magnetic order, or give one to a crystal that really has none."], "values": {"conductivity_W_per_m_K": 7.9, "conductivity_by_axis_W_per_m_K": {"a": 7.0, "b": 7.0, "c": 9.6}, "isotopically_pure_conductivity_W_per_m_K": 7.9, "conductivity_in_100_nm_grains_W_per_m_K": 6.0, "conductivity_by_axis_within_one_100_nm_grain_W_per_m_K": {"a": 5.4, "b": 5.4, "c": 7.3}, "frequency_below_which_heat_is_carried_in_100_nm_grains_cm-1": {"50%": 78, "90%": 200}, "percent_of_heat_by_the_lowest_three_branches_in_100_nm_grains": 85, "lattice_thermal_diffusivity_mm2_per_s": 2.4, "isochoric_heat_capacity_MJ_per_m3_K": 3.29, "heat_carriers": {"median_free_path_nm": 21, "median_speed_km_per_s": 3.3, "median_lifetime_ps": 6.1, "percent_of_heat_capacity_that_carries_half_the_heat": 1.9}, "frequency_below_which_heat_is_carried_cm-1": {"50%": 66, "90%": 166}, "percent_of_heat_by_frequency_cm-1": {"0 to 50": 36, "50 to 100": 42, "100 to 150": 11, "150 to 200": 3, "200 to 250": 2, "250 to 300": 0, "over 300": 5}, "percent_of_heat_by_branch": {"1": 36, "2": 32, "3": 21, "4": 1, "5": 1, "6": 1, "7 to 24": 9}, "modes_that_carry_the_most_heat": [{"branch": 2, "at": "q = (1/11, 0, 0)", "equivalent_wavevectors": 6, "frequency_cm-1": 21, "speed_km_per_s": 4.4, "lifetime_ps": 43, "percent_of_heat": 4.5}, {"branch": 1, "at": "q = (1/11, 0, 0)", "equivalent_wavevectors": 6, "frequency_cm-1": 17, "speed_km_per_s": 3.8, "lifetime_ps": 56, "percent_of_heat": 4.4}, {"branch": 3, "at": "q = (1/11, 0, 0)", "equivalent_wavevectors": 6, "frequency_cm-1": 30, "speed_km_per_s": 5.0, "lifetime_ps": 18, "percent_of_heat": 2.4}, {"branch": 2, "at": "q = (0, 1/11, 1/3)", "equivalent_wavevectors": 6, "frequency_cm-1": 25, "speed_km_per_s": 3.5, "lifetime_ps": 35, "percent_of_heat": 2.3}, {"branch": 1, "at": "q = (0, 1/11, 1/3)", "equivalent_wavevectors": 6, "frequency_cm-1": 22, "speed_km_per_s": 2.8, "lifetime_ps": 39, "percent_of_heat": 1.6}, {"branch": 1, "at": "q = (2/11, 0, 0)", "equivalent_wavevectors": 6, "frequency_cm-1": 33, "speed_km_per_s": 3.8, "lifetime_ps": 17, "percent_of_heat": 1.0}, {"branch": 1, "at": "q = (2/11, −1/11, 1/3)", "equivalent_wavevectors": 6, "frequency_cm-1": 33, "speed_km_per_s": 3.3, "lifetime_ps": 21, "percent_of_heat": 1.0}, {"branch": 3, "at": "q = (1/11, 0, 1/3)", "equivalent_wavevectors": 6, "frequency_cm-1": 47, "speed_km_per_s": 4.6, "lifetime_ps": 8.2, "percent_of_heat": 0.9}], "heat_capacity_weighted_anharmonic_linewidth_percent_of_frequency": 4.0, "cubic_forces_at_classical_thermal_displacements_percent_of_harmonic": 24, "four_phonon_percent_of_heat_carrying_phonons_scattering": 12, "tunnelling_percent_of_conductivity": 6}, "structure": {"cell": {"a": 4.917, "c": 13.553}, "sites": [["Cr", "3a", 0, 0, 0], ["Ir", "3b", 0, 0, 0.5], ["F", "18f", -0.0194, 0.3232, 0.4148]], "relaxed_in": "r²SCAN+U (U = 1 eV on Cr)", "starting_structure": "a calculated one from the Open Quantum Materials Database"}, "ground_state": {"method": "r²SCAN+U", "program": "dft", "energy_above_hull_meV_per_atom": 10, "magnetic_order": "ferromagnetic"}, "notes_on_the_results": {"notes": ["The conductivity would be 14% higher without four-phonon scattering, and 1% lower in the relaxation-time approximation.", "Our own correction for the longest sound waves, which phono3py's mesh samples poorly, gives 8% of the conductivity.", "The grains' walls are taken to scatter every phonon. The conductivity in grains includes 0.49 W/(m K) of tunnelling, which was calculated again with the walls' scattering added to the modes' widths. The values by axis within one grain include tunnelling.", "Tunnelling isn't calculated again for the mean values without four-phonon scattering and with one isotope of each element, but is held at 0.49 W/(m K).", "By the fitted force constants, the lowest optical mode at Γ is 167 cm⁻¹, with 100% of its kinetic energy on F; and the lowest mode of the waves that double the cell, at q = (0, 1/2, 1), is 83 cm⁻¹, with 64% of its kinetic energy on Ir, 24% on F and 12% on Cr. A mode can be low because its atoms are heavy, so these shares needn't show which atom is held most loosely.", "A separate calculation of its harmonic spectrum, by frozen waves, found no imaginary mode at its own wavevectors."]}, "run_times": {"this_property": ["Drawing of randomly displaced supercells: 2 s on 4 vCPUs (AMD EPYC).", "r²SCAN+U single point, 158 runs (spin-polarised): from 9 s (32 atoms, 12 k-points) to 47 s (40 atoms, 50 k-points) on 16 vCPUs, summing to 40 min.", "r²SCAN+U single point, 16 runs (24 atoms, 18 k-points, spin-polarised): 18 to 24 s each on 4 vCPUs (AMD EPYC), summing to 5.7 min.", "PBEsol+U single point, 2 runs (8 atoms, spin-polarised): 5 s (100 k-points) and 12 s (432 k-points) on 4 vCPUs (AMD EPYC).", "PBEsol+U relaxation (8 atoms, 100 k-points, spin-polarised, 6 steps): 9 s on 4 vCPUs (AMD EPYC).", "PBEsol+U single point with band energies, 2 runs (8 atoms, 432 k-points, spin-polarised): 13 s (bands at 51 k-points) and 15 s (bands at 140 k-points) on 4 vCPUs (AMD EPYC).", "PBEsol+U DFPT permittivity and Born charges with their ground state (8 atoms, 245 k-points, further k-points of its own for the field's response, spin-polarised): 15 s on 16 vCPUs (AMD EPYC).", "phono3py and FourPhonon, phonon Boltzmann transport with three-phonon scattering and randomly sampled four-phonon processes, after a fit of force constants to given forces (8 atoms, 1,089 three-phonon q-points): 3.5 min on 16 vCPUs (AMD EPYC).", "Together these used 12 vCPU-hours."]}}